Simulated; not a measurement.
{"formula": "Y3Co8Sn4", "space_group": "P6_3mc", "property": "Mössbauer parameters", "of": {"nucleus": "119Sn"}, "method": {"name": "r²SCAN", "program": "dft", "known_error": "In our tests its isomer shifts missed 27 measured ones by 0.12 mm/s on average, and its splittings were typically a quarter off, and too large for tin(II)."}, "notes": ["The parameters are for atoms at rest. Velocities are for the γ ray of 23.87 keV. The splitting has the sign of eQVzz, for the excited level's tabulated quadrupole moment Q of −132 mb (Stone, IAEA, INDC(NDS)-0833, 2021). A site's number counts its element's sites in the structure's order.", "The hyperfine field rests on the calculated magnetic order, leaves out its orbital and dipolar parts, and isn't given as a value. At Sb in Pd₂MnSb it was 15% too large (Phys. Rev. C 13, OSTI 7362589).", "The isomer shift is against CaSnO₃ or SnO₂, from the density at the nucleus by a straight line that is fitted to the measured shifts of 27 sites. How well it ranks similar crystals hasn't been tested.", "Spin–orbit coupling is left out, which can move the gradients at and beside Sn. In our tests it moved some heavy elements' by next to nothing, and Bi's in Bi₂Se₃ by over half.", "The gradients are those of the magnetic state, whose order, uneven filling of the orbitals or slight distortion can give a site a gradient or an asymmetry that the structure's symmetry forbids.", "Where the asymmetry is near 1, the signs and Vzz's axis say little.", "A range runs over a site's atoms, which the magnetic state makes differ.", "The remaining notes are on the crystal's structure and ground state.", "r²SCAN puts the magnetic metals Cr, Fe and Co too low in energy beside many of their compounds, so one that has been made can seem unstable, most of all where that element is among its competing phases.", "r²SCAN can give a metal moments that are too large, or that the real one lacks, and can choose the wrong order."], "caution": "The crystal's structure or ground state is in some doubt; see the notes after the results.", "structure": {"cell": {"a": 8.967, "c": 7.362}, "sites": [["Y", "6c", 0.4711, 0.5289, 0], ["Co", "2a", 0, 0, 0.215], ["Co", "2b", "1/3", "2/3", 0.288], ["Co", "6c", 0.0983, 0.9017, 0.9679], ["Co", "6c", 0.1586, 0.8414, 0.675], ["Sn", "2b", "1/3", "2/3", 0.6663], ["Sn", "6c", 0.173, 0.827, 0.2956]], "relaxed_in": "r²SCAN", "starting_structure": "a calculated one from the Materials Project"}, "values": {"sites": {"Sn1": {"isomer_shift_mm_per_s": 1.68, "quadrupole_splitting_mm_per_s": -0.31, "Vzz_1e21_V_per_m2": 3.7, "asymmetry": 0.17, "Vzz_axis": "towards a neighbouring Co", "contact_hyperfine_field_T": null}, "Sn2": {"isomer_shift_mm_per_s": 1.47, "quadrupole_splitting_mm_per_s": 0.78, "Vzz_1e21_V_per_m2": -8.49, "asymmetry": {"from": 0.79, "to": 0.94}, "Vzz_axis": "at 14° to its shortest bond (to Co)", "contact_hyperfine_field_T": null}}, "mean_isomer_shift_mm_per_s": 1.53}, "ground_state": {"method": "r²SCAN", "program": "dft", "energy_above_hull_meV_per_atom": 83, "magnetic_order": "antiferromagnetic", "kind_of_order_is_decided_in_this_method": false}, "notes_on_the_results": {"notes": ["At Sn1 the calculation gives a contact hyperfine field of size 6.5 T.", "At Sn2 the calculation gives a contact hyperfine field of size 11.6 to 19.0 T.", "By Löwdin's projections, Sn1's valence shell holds 1.41 s and 3.27 p electrons, of which the p orbital along the axis of Vzz holds 1.06 electrons, and the two across it 1.11 each on average; Sn2's valence shell holds 1.36 s and 3.31 p electrons, of which the p orbital along the axis of Vzz holds 1.13 electrons, and the two across it 1.09 each on average. These counts move charge from anions to cations, so they compare only between sites with like neighbours, and to about 0.03 electron. In our tests an imbalance of under 0.2 electron followed the gradient poorly. In a few test crystals an s electron was worth about +3.6 mm/s of shift, and a p electron −0.4.", "The remaining notes are on the crystal's structure and ground state.", "The magnetic order is undecided, since the lowest states are too close to rank with confidence.", "In its magnetic order, a distortion shifts atoms by up to 0.03 Å, which is averaged out in the structure that is given."]}, "run_times": {"this_property": ["r²SCAN single point with electric field gradients, 2 runs (60 atoms, spin-polarised): 15 min (60 k-points) and 47 min (108 k-points) on 16 vCPUs (AMD EPYC).", "r²SCAN single point (60 atoms, 126 k-points, spin-polarised): 61 min on 16 vCPUs (AMD EPYC).", "Together these used 33 vCPU-hours."]}}